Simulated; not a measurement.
{"formula": "Zr3Co2RhGa3", "space_group": "P-62m", "property": "orbital make-up of the electronic states", "method": {"name": "r²SCAN, with Löwdin's projections of the states", "program": "our DFT code", "known_error": "In our tests on 61 crystals, our DFT code and VASP agreed within 0.05 eV on a centre and 1 point on a share nine times in ten, but another choice of orbitals often changes a share by 10 to 60% of itself, and typically moves a centre by 0.1 eV, or by 0.3 for an early metal's d and 0.7 for a metal's p."}, "notes": ["Our DFT code projects the states on free atoms' orbitals, made orthogonal by Löwdin's method, and our own script averages over energy, so counts and shares are approximate.", "A shell's centre is the mean energy of the middle 80% of its filled states, over all its element's atoms, and its marks are the means around their 10% and 90% points. Its count includes its share of the bonds, so a formally empty shell has one too.", "Energies are from the Fermi level, and states are counted down to −12 eV, or −17 for Zr 4d, Ga 4s and Ga 4p. A shell may have gaps between its marks, so its centre is a mean and needn't be a level. Weight in a distant band can pull a mark far out, and the centre too.", "Densities of states are of both spins, and are converged to about 5%, except beside narrow peaks and in dips. Those at the Fermi level are averaged over about 0.1 eV, so beside a steep edge they take in its tail.", "The rest of the states lies in shells that aren't named, such as most elements' outer s, or in no orbital, as between the atoms. Most metals' empty p shells aren't projected on, so their neighbours' counts and shares take in part of that weight.", "The remaining notes are on the crystal's structure and ground state.", "r²SCAN puts the magnetic metals Cr, Fe and Co too low in energy beside many of their compounds, so one that has been made can seem unstable, most of all where that element is among its competing phases.", "r²SCAN can give a metal moments that are too large, or that the real one lacks, and can choose the wrong order."], "values": {"filled_shells": {"Zr 4d": {"electrons_per_atom": 3.1, "centre_eV": -2.26, "lower_mark_eV": -5.4, "upper_mark_eV": -0.5}, "Co 3d": {"electrons_per_atom": 7.8, "centre_eV": -1.96, "lower_mark_eV": -3.1, "upper_mark_eV": -0.8}, "Rh 4d": {"electrons_per_atom": 8.3, "centre_eV": -2.81, "lower_mark_eV": -4.7, "upper_mark_eV": -1.2}, "Ga 4s": {"electrons_per_atom": 1.1, "centre_eV": -6.97, "lower_mark_eV": -8.5, "upper_mark_eV": -3.2}, "Ga 4p": {"electrons_per_atom": 2.3, "centre_eV": -2.83, "lower_mark_eV": -5.7, "upper_mark_eV": -0.5}}, "states_at_the_fermi_level_per_eV_per_atom": 0.61, "mean_states_per_eV_per_atom_in_ranges_from_the_fermi_level": {"−1.5 to 0 eV": 0.87, "−0.3 to 0 eV": 0.61, "0 to 0.3 eV": 0.58, "0 to 1.5 eV": 0.45}, "shares_at_the_fermi_level_percent": {"Zr 4d": 33, "Ga 4p": 25, "Co 3d": 21, "Rh 4d": 12, "Ga 4s": 1, "the rest": 8}, "states_at_the_fermi_level_per_eV_per_atom_of_its_element": {"Zr 4d": 0.61, "Co 3d": 0.57, "Rh 4d": 0.66, "Ga 4s": 0.02, "Ga 4p": 0.46}}, "structure": {"cell": {"a": 7.053, "c": 3.344}, "sites": [["Zr", "3f", 0.4022, 0, 0], ["Co", "2d", "1/3", "2/3", 0.5], ["Rh", "1a", 0, 0, 0], ["Ga", "3g", 0.7256, 0, 0.5]], "relaxed_in": "r²SCAN", "starting_structure": "a calculated one from the Open Quantum Materials Database"}, "ground_state": {"method": "r²SCAN", "program": "our DFT code", "energy_above_hull_meV_per_atom": 7, "magnetic_order": "antiferromagnetic"}, "notes_on_the_results": {"notes": ["Within 1.5 eV of the Fermi level the density of states, per eV and atom and averaged over about 0.1 eV, is highest (1.40) at −1.35 eV. Within 1.5 eV of the Fermi level it is lowest (0.23) at +0.45 eV."]}, "run_times": {"this_property": ["Our DFT code, r²SCAN single point with density of states (9 atoms, 396 k-points, 2,420-point k-mesh for the density of states, spin-polarised): 61 s on 16 vCPUs (AMD EPYC)."]}}